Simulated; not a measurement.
{"formula": "Fr2CrI4", "space_group": "I4/mmm", "property": "magnetic ground state among collinear orders", "method": {"name": "r²SCAN+U+rVV10 (U = 1 eV on Cr)", "program": "dft", "known_error": "On oxides and halides with a U in our tests, it told rightly whether a magnet has a net moment or is an antiferromagnet in 158 of 184, missed measured ordered moments by 0.3 μB on average, and gave an order to 10 of 11 that really have none."}, "notes": ["The moments are spins alone, and a site's is that within a sphere whose radius is about 0.4 of its atom's shortest bond.", "A label such as I1 counts that element's sites, in the structure's order.", "The values with spin–orbit coupling rest on a further run, with no atom moved and the spins started along c. All the others leave it out.", "The polarisation is averaged over about 0.1 eV.", "Nearly all the compounds of Fr from which the hull is built are copies of like elements' compounds, so a missing competing phase is likelier than usual."], "caution": "Some of these results are doubtful; see the notes after them.", "structure": {"cell": {"a": 5.805, "c": 18.706}, "sites": [["Fr", "4e", 0, 0, 0.3588], ["Cr", "2a", 0, 0, 0], ["I", "4c", 0, 0.5, 0], ["I", "4e", 0, 0, 0.1512]], "relaxed_in": "r²SCAN+U+rVV10 (U = 1 eV on Cr)", "starting_structure": "a guess, made by putting other elements into another crystal's structure, with its cell estimated from like compounds, by learned potentials and a fit to DFT's volumes"}, "values": {"magnetic_order": "ferromagnetic", "kind_of_order_is_decided_in_this_method": false, "net_moment_μB_per_formula_unit": 4.0, "magnetisation_T": 0.15, "site_moments_μB": {"Cr": 3.84, "I1": -0.04, "I2": -0.04}, "spin_polarisation_at_fermi_level_percent": 100, "whole_band_gap_of_the_insulating_spin_eV": 4.0, "with_spin_orbit": {"sizes_of_spin_moments_μB": {"Cr": 3.84}, "net_spin_moment_μB_per_formula_unit": 4.01}, "without_it_on_the_same_k_points": {"sizes_of_spin_moments_μB": {"Cr": 3.83}, "net_spin_moment_μB_per_formula_unit": 4.0}, "list_of_orders": [{"order": "parallel spins", "energy_meV_per_magnetic_atom": 0}, {"order": "spins opposed in none of the Cr–Cr pairs at 5.81 Å and all at 10.21 Å", "energy_meV_per_magnetic_atom": 2.5}, {"order": "spins opposed in 1/4 of the Cr–Cr pairs at 5.81 Å and 1/4 at 10.21 Å", "energy_meV_per_magnetic_atom": 45}, {"order": "spins opposed in half of the Cr–Cr pairs at 5.81 Å and half at 10.21 Å", "energy_meV_per_magnetic_atom": 124}, {"order": "spins opposed in all of the Cr–Cr pairs at 5.81 Å and half at 10.21 Å", "energy_meV_per_magnetic_atom": 164}]}, "ground_state": {"method": "r²SCAN+U+rVV10", "program": "dft", "energy_above_hull_meV_per_atom": 21}, "notes_on_the_results": {"notes": ["By their coarse meshes of k-points, the list's energies can be several meV off.", "The magnetic order is undecided, since the lowest states are too close to rank with confidence. One of them has opposed spins and no net moment, and the values are for another. The pairs that I bridges at over 140° are Cr–I–Cr at 5.81 Å (180°).", "This is the lowest state found from five collinear starts. The list's distances and energies, per Cr, are from rougher runs with fewer k-points, on the structure relaxed from parallel spins. With the full k-points, and relaxed only where that promised a gain, the best other state lies 0.1 meV per Cr higher.", "The Cr ions lie on a symmetry axis and, by a rough count from the net moment, may have their d level partly filled, and no run started from a Jahn–Teller distortion that alternates from ion to ion. So r²SCAN+U+rVV10 could have missed a gap that needs such a distortion, or an order of the orbitals or charges.", "The electrons with a U may settle in several states, and this is the lowest that a search found in this cell.", "It is a half-metal, with its gap in the minority spin.", "The crystal comes out as a metal with its U, which suits insulators: a U favours moments, and an order of charges or orbitals that would open a gap can be missed."]}}